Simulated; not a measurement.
{"formula": "Sm2Mo4O15", "space_group": "P-1", "property": "band gap", "method": {"name": "HSE06, without phonons or spin–orbit coupling", "program": "our DFT code", "known_error": "In our tests on 25 oxides of early transition metals to which it gave 2 to 4 eV, HSE06 missed the measured gap, mostly an edge of absorption, by 0.4 eV on average, and was usually too wide."}, "notes": ["Real 4f levels can lie within the gap, and absorb light below it.", "Coordinates of k are in the reciprocal axes of the conventional cell.", "The remaining notes are on the crystal's structure and ground state.", "Sm is calculated as trivalent, with its 4f electrons held in the core, so their moment and levels are left out. Its PAW file is pslibrary's, regenerated with an added f projector that was set by agreement with VASP.", "Sm's empty 4f level may really lie below the conduction band, and narrow the gap."], "values": {"band_gap_eV": 3.86, "gap_type": "indirect, but nearly direct", "valence_top_at": "zone-boundary point k = (0.5, 0, −0.5)", "conduction_bottom_at": "zone-boundary point k = (0.5, −0.5, 0)", "least_direct_gap_eV": 3.88, "least_direct_gap_at": "zone-boundary point k = (0.5, −0.5, 0)"}, "structure": {"cell": {"a": 9.405, "b": 10.972, "c": 11.519, "alpha": 104.34, "beta": 109.47, "gamma": 108.92}, "sites": [["Sm", "2i", 0.2152, 0.5566, 0.5902], ["Sm", "2i", 0.2346, 0.7228, 0.1749], ["Sm", "2i", 0.3351, 0.1593, 0.7985], ["Mo", "2i", 0.0662, 0.3682, 0.2031], ["Mo", "2i", 0.0853, 0.8109, 0.447], ["Mo", "2i", 0.0895, 0.0328, 0.1818], ["Mo", "2i", 0.267, 0.4818, 0.9202], ["Mo", "2i", 0.4156, 0.2766, 0.5188], ["Mo", "2i", 0.4739, 0.0655, 0.1327], ["O", "1a", 0, 0, 0], ["O", "2i", 0.0296, 0.4339, 0.3419], ["O", "2i", 0.0343, 0.6596, 0.4878], ["O", "2i", 0.055, 0.4215, 0.8888], ["O", "2i", 0.0923, 0.0035, 0.8005], ["O", "2i", 0.1029, 0.1999, 0.6667], ["O", "2i", 0.1095, 0.8799, 0.1673], ["O", "2i", 0.119, 0.7126, 0.948], ["O", "2i", 0.1477, 0.245, 0.225], ["O", "2i", 0.1876, 0.9643, 0.5929], ["O", "2i", 0.2187, 0.509, 0.1998], ["O", "2i", 0.2259, 0.8078, 0.378], ["O", "2i", 0.2468, 0.1187, 0.3804], ["O", "2i", 0.2893, 0.5154, 0.784], ["O", "2i", 0.326, 0.1115, 0.1662], ["O", "2i", 0.3344, 0.3547, 0.9466], ["O", "2i", 0.3349, 0.7872, 0.7547], ["O", "2i", 0.3415, 0.4023, 0.548], ["O", "2i", 0.3844, 0.6437, 0.066], ["O", "2i", 0.4111, 0.0565, 0.9596], ["O", "2i", 0.4167, 0.6645, 0.5205], ["O", "2i", 0.452, 0.9261, 0.1944], ["O", "2i", 0.4744, 0.234, 0.6612]], "relaxed_in": "r²SCAN", "starting_structure": "a measured one from the Crystallography Open Database"}, "ground_state": {"method": "r²SCAN", "program": "our DFT code", "energy_above_hull_meV_per_atom": 0, "band_gap_eV": 2.85, "magnetic_order_without_4f_moments": "none"}, "run_times": {"this_property": ["Our DFT code, HSE06 single point with band energies (63 atoms, 4 k-points, bands at 6 k-points): 10 min on 32 vCPUs (AMD EPYC)."]}}